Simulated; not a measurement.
{"step": "NiCp2* → Ni(Cp)* + (Cp)*", "covered_by": "Cl*, 8 in the cell, or 5.2 a nm²", "abbreviations": {"Cp": "cyclopentadienyl, C5H5"}, "face": "NiSi(111)", "about": "Part of a network of reactions for the thermal atomic layer deposition of NiSi on itself. The slab was cut from the crystal at rev-vdW-DF2's lattice (a = 5.156, b = 3.364, c = 5.600 Å), and is 8.2 Å thick, with its lowest 57% of atoms held and Ni and Si outermost. In rev-vdW-DF2 it had the lowest surface energy, by only 1 to 3%, of 39 endings of 9 low-index faces that aren't polar, each in its smallest cell, at chemical potentials midway between those of the film's equilibria with its two neighbouring solids. In rev-vdW-DF2's tests of this slab with Cl, CO and an adatom, a finer k-mesh than the energies' moved an energy of adsorption by up to 0.01 eV (0.8%), a wider cell (where the site was the same) by 0.009 eV (0.7%), and more held layers by 0.03 eV (2.3%), where the percentages are of those energies' mean size.", "method": "Plane-wave PAW DFT in our DFT code. rev-vdW-DF2 made the structures and vibrations, from starts that learned potentials proposed, and r²SCAN+rVV10, optB88-vdW and RPBE are single points on those structures. optB88-vdW is close kin to rev-vdW-DF2, so their agreement shows little. RPBE has no dispersion, so it binds large fragments too weakly, to the slab and to each other. A star marks what is adsorbed. Energies are electronic, with no zero-point energy unless they say so. PET-MAD ran with D3 dispersion. The slab is Ni56Si64, with its lowest 68 atoms held, in a cell of 1.54 nm² by 27.5 Å, with a dipole correction. Its k-mesh is 2×2 shifted for structures and 3×3 shifted for energies, which are extrapolated from a Gaussian smearing of 0.2 eV. Each energy had a search for lower electronic states. rev-vdW-DF2's also tested for a magnet, and the other methods have spin only where it found one. In a bond or a structure the slab's atoms are marked (s) and the layer's (l), and z is from the slab's highest atom under the layer alone. Atoms count as bonded within 1.22 times the sum of their covalent radii plus 0.1 Å, and hollows of different stacking aren't told apart. Wavenumbers are with the slab held still, so by the reduced mass the stretch of a bond to one of its atoms is too low, by up to about half where that atom is much the lighter. The layer is held still too, so the stretch of a heavy atom's bond to one of its light atoms can be several times too low. The layer's copies are spectators, and whatever the equation names is added to them. Every structure has that same count, which stay whole on the slab but are arranged anew, and its energy is taken against the layer alone, as its own search arranged it, which needn't be the lowest way. What is added can squeeze the spectators into the rest of a small cell, which can cost more than on a wide face at this coverage. Only a metal atom that is added, bare or in a complex, may bond to spectators, and not if one of its ligands is their like. Any other bond to one counts as another species, and so as another step. Whether such a layer would form, or last at a process's temperature, isn't tested here. Each reactant and product is at its lowest found, in a cell of its own with the whole layer. But NiCp2* was sought by landing the free molecule, so a lower form may lie behind a barrier. A path may pass through such a form, and the values still count from the given one.", "the_layer_alone_in_rev-vdW-DF2": {"copies_by_their_bonds": {"Cl to 1 Si": 8}}, "search": "The learned potential PET-MAD began 32 scans, tried tops in 32 further arrangements of the spectators, and refined the lowest. DFT tried 3 of its lowest paths, and a lower one may exist. Moves between sites, of the spectators too, are taken to be faster than the step.", "known_errors": ["Against 15 barriers of small molecules on Ru, Rh, Ir and NiAl, derived from measurements (three are those of functionals that match molecular beams, one of them RPBE), the mean absolute error was 0.41 eV (46% of the mean size) in rev-vdW-DF2, 0.50 (55%) in r²SCAN+rVV10, 0.35 (39%) in optB88-vdW and 0.16 (18%) in RPBE. On average rev-vdW-DF2 put the 7 from the gas 0.56 eV (77%) too low, the 5 splittings on the surface 0.29 eV (31%) too low and the 3 recombinations 0.28 eV (22%) too high. In rev-vdW-DF2, 29 differences between them of over 0.2 eV (0.87 on average) were 58% off, and 86% had the right sign. So rev-vdW-DF2 missed our pass mark (0.2 eV and 25%, with differences under 50% off and 85% right in sign). RPBE met it. Trends between faces are barely tested. No measured case had a halogen, a precursor or a large ligand, or was on Mo or a silicide.", "In all 26 whole reactions that were checked against tabulated enthalpies (of metal halides, carbonyls and RuO₄), all four methods put the way from the gaseous precursor to the film too far uphill, by a mean 1.6 to 1.9 eV a molecule (47% to 57% of the mean size). Their spread doesn't show this error, and how it's shared among the steps is unknown.", "That check is of clean faces. Among spectators only two values were checked, water's binding among O on Ru and CO's barrier to burning among O on Rh (with 0.44 of a layer, against the measured 0.5), and the mean absolute error was 0.18 eV (20% of the mean size) in rev-vdW-DF2, 0.33 (37%) in r²SCAN+rVV10, 0.18 (21%) in optB88-vdW and 0.27 (30%) in RPBE. These are too few for a pass.", "A lower arrangement may exist. A fragment that is no step's reactant has seldom had such a start.", "Of 161 random states and tops on covered faces, a search twice as long from another seed found one lower by over 0.1 eV for 29 (18%), by 1.12 eV at most, and only a higher one for 25. It found one for 1 of the 2 that had none.", "In 14 random cases with no spin in the narrower cells, VASP's r²SCAN+rVV10 gave the saddles' heights over their two ends within 0.008 eV of this program's on average (1.0% of their mean size), and 0.04 eV at worst."], "outcome": "The top is a saddle that was converged on DFT's forces, with a negative curvature along its mode. DFT relaxations from its two sides gave the structures before and after it. Those could stop at 0.05 eV/Å, so either may be a shelf and no true minimum. It's the highest point of a path of several stages, not all of which DFT followed.", "top_above_the_reactants_eV": {"covered": {"rev-vdW-DF2": 1.5, "r²SCAN+rVV10": 1.6, "optB88-vdW": 1.47, "RPBE": 2.36, "range": "0.89 eV, 51% of their mean size (0.13 eV without RPBE)"}, "clean": {"rev-vdW-DF2": 1.35, "r²SCAN+rVV10": 1.48, "optB88-vdW": 1.35, "RPBE": 1.57}}, "top_above_the_free_molecule_eV": {"covered": {"rev-vdW-DF2": 0.25, "r²SCAN+rVV10": 0.58, "optB88-vdW": 0.17, "RPBE": 2.84, "range": "2.67 eV, 278% of their mean size (0.41 eV without RPBE)", "signs": "agree"}, "clean": {"rev-vdW-DF2": -0.56, "r²SCAN+rVV10": -0.29, "optB88-vdW": -0.56, "RPBE": 0.9}}, "rise_of_the_top_from_the_clean_face_eV": {"rev-vdW-DF2": 0.81, "r²SCAN+rVV10": 0.86, "optB88-vdW": 0.73, "RPBE": 1.94, "range": "1.21 eV, 112% of their mean size (0.13 eV without RPBE)", "signs": "agree"}, "rates": {"about": "By transition-state theory, at kT/h over the highest in free energy of the top and the two sides, with no tunnelling, diffusion or count of equivalent paths. Where two fragments meet, a constant is per site, and is to be multiplied by both coverages. The adsorbate's atoms vibrate harmonically on a rigid slab, with imaginary modes and those under 50 cm⁻¹ raised to that, which understates the entropy of what is loosely bound. They leave out the layer's own vibrations and the entropy of its arrangements. The products apart have no energy here, so no rise to them is counted.", "°C": [200, 300, 400], "forward": {"rev-vdW-DF2_zero_point_change_to_the_top_eV": -0.08, "rev-vdW-DF2_prefactor_over_the_top_at_300_°C_per_s": "1.8e+12", "log10_rate_constant_per_s": {"rev-vdW-DF2": [-2.9, -0.2, 1.6], "r²SCAN+rVV10": [-4.1, -1.2, 0.9], "optB88-vdW": [-2.6, 0.0, 1.9], "RPBE": [-12.2, -7.9, -4.9], "range": [9.6, 7.9, 6.8], "range_without_RPBE": [1.5, 1.2, 1.0]}}, "from_the_gas": {"about": "Of an ideal gas that is trapped at every collision, and then either leaves or takes this step, on 15 sites a nm². It assumes a free way to where the path begins, which may be a ready hole in the layer, so the real chance may be orders of magnitude lower.", "collisions_per_site_and_s_at_10_Pa": [5900.0, 5300.0, 4900.0], "log10_chance_per_collision_if_the_way_in_is_free": {"rev-vdW-DF2": [-9.7, -9.1, -8.7], "r²SCAN+rVV10": [-13.1, -11.9, -11.1], "optB88-vdW": [-8.8, -8.4, -8.0], "RPBE": [-37.2, -31.8, -28.0], "range": [28.4, 23.4, 20.0], "range_without_RPBE": [4.3, 3.5, 3.1]}}}, "in_rev-vdW-DF2": {"apart": {"NiCp2*": "C to 1 Si (×2)"}, "along_the_path": {"before": {"eV_against_the_top_on_the_structures_mesh": -0.81, "parting_Ni1–C18_Å": 2.1, "bonded": "C to 1 Si (×2)"}, "top": {"eV_against_the_top_on_the_structures_mesh": 0.0, "parting_Ni1–C18_Å": 2.2, "bonded": "Ni to 1 Ni and 1 Si; C to 1 Si (×2)"}, "after": {"eV_against_the_top_on_the_structures_mesh": -1.8, "parting_Ni1–C18_Å": 4.26, "bonded": "Ni to 2 Ni and 2 Si; C to 1 Si (×2)"}}, "at_the_top": {"bonds_to_the_slab_Å": {"Ni1–Ni(s)": [2.63], "Ni1–Si(s)": [2.83], "C16–Si(s)": [2.03], "C18–Si(s)": [1.93]}, "own_bonds_Å": {"Ni1–C2": 2.12, "Ni1–C4": 2.3, "C2–C4": 1.41, "Ni1–C6": 2.27, "C4–C6": 1.43, "Ni1–C8": 2.13, "C6–C8": 1.42, "Ni1–C10": 2.02, "C2–C10": 1.45, "C8–C10": 1.43, "C12–C14": 1.38, "C14–C16": 1.45, "Ni1–C18": 2.2, "C16–C18": 1.54, "Ni1–H19": 1.64, "C18–H19": 1.21, "C12–C20": 1.41, "C18–C20": 1.47}, "bader_charge_e": -0.54, "bader_charges_e": {"Ni1": 0.43, "C2": -0.1, "C4": -0.08, "C6": -0.08, "C8": -0.09, "C10": -0.12, "C12": -0.01, "C14": -0.02, "C16": -0.48, "C18": -0.67, "C20": -0.07}, "work_function_eV": {"the_layer_alone": 5.55, "with_it": 4.67}, "wavenumbers_cm-1": "85i 81 87 109 116 126 132 141 181 206 240 253 279 355 368 549 559 565 587 720 757 774 785 800 801 806 815 828 846 880 890 899 928 950 982 1005 1030 1040 1046 1057 1096 1100 1114 1211 1242 1288 1306 1322 1381 1400 1418 1463 1503 1902 2990 3122 3125 3135 3139 3148 3149 3191 3200", "to_the_nearest_spectators_Å": ["H3–Cl(l) 2.46", "H9–Cl(l) 2.47", "H19–Cl(l) 2.50"], "structure_Å": "Ni1 0.00 0.00 2.04; C2 -0.38 1.49 3.50; H3 -0.95 2.38 3.31; C4 -0.85 0.33 4.15; H5 -1.87 0.17 4.51; C6 0.22 -0.61 4.22; H7 0.15 -1.63 4.61; C8 1.38 -0.02 3.66; H9 2.36 -0.48 3.60; C10 1.03 1.29 3.20; H11 1.71 2.04 2.80; C12 -3.11 -2.03 2.75; H13 -4.02 -1.80 3.32; C14 -2.58 -3.29 2.57; H15 -2.96 -4.21 3.00; C16 -1.43 -3.24 1.67; H17 -0.57 -3.82 2.03; C18 -1.19 -1.75 1.42; H19 -0.10 -1.63 1.94; C20 -2.34 -1.09 2.04; H21 -2.62 -0.05 1.89; Si(s) -0.96 -1.11 -0.38; Ni(s) -0.74 1.10 -0.24; Si(s) -1.57 -4.03 -0.19; Cl(l) 0.02 4.09 1.82; Cl(l) 4.09 -0.51 1.85; Cl(l) 1.87 -3.16 2.08"}}, "notes": ["On the clean face, the saddle's mode hardly changes the reacting Ni–C distance, so it's mainly another motion, such as a turn, a slide or an approach to the slab.", "In RPBE the reactant lies above the free molecule at this structure, so barriers and rates from that state mean little there."], "doubts": ["The barrier to getting through the layer from the gas has no estimate here, and may be what limits this step."], "run_times": ["a search for a fragment's layers with the learned potential PET-MAD (144 atoms): 4,273 s on 16 vCPUs (AMD EPYC).", "anneals by molecular dynamics, and relaxations with a learned potential, and not DFT (128 atoms): 38 s on one shared H100.", "relaxations with a learned potential, and not DFT (128 atoms): 1 s on one shared H100.", "rev-vdW-DF2 relaxation of a slab in our DFT code, 5 runs (128 atoms): 82 to 273 s each on 16 vCPUs (AMD EPYC, Intel Xeon).", "rev-vdW-DF2 single point on a slab in our DFT code, with a search for lower electronic states, 3 runs (128 atoms): 94 to 1,439 s each on 16 vCPUs (Intel Xeon).", "a search for a fragment's poses with the learned potential PET-MAD (141 atoms): 1,757 s on 16 vCPUs (AMD EPYC).", "a search for a step's saddles with the learned potential PET-MAD, 2 runs (141 to 149 atoms): 3,829 to 4,815 s each on 16 vCPUs (AMD EPYC, Intel Xeon).", "a search for a fragment's poses among spectators with the learned potential PET-MAD (149 atoms): 577 s on 16 vCPUs (Intel Xeon).", "rev-vdW-DF2 search for a saddle and its ends in our DFT code, with the learned potential PET-MAD choosing the steps (149 atoms): 7,363 s on 16 vCPUs (AMD EPYC).", "r²SCAN+rVV10 single point on a slab in our DFT code, with a search for lower electronic states, 2 runs (128 to 149 atoms): 222 to 582 s each on 16 vCPUs (AMD EPYC, Intel Xeon).", "optB88-vdW single point on a slab in our DFT code, with a search for lower electronic states, 2 runs (128 to 149 atoms): 84 to 245 s each on 16 vCPUs (AMD EPYC, Intel Xeon).", "RPBE single point on a slab in our DFT code, with a search for lower electronic states, 2 runs (128 to 149 atoms): 92 to 151 s each on 16 vCPUs (AMD EPYC, Intel Xeon).", "rev-vdW-DF2 single point on a slab in our DFT code, with a search for lower electronic states (149 atoms): 298 s on 32 vCPUs (AMD EPYC).", "rev-vdW-DF2 force constants of an adsorbate by finite differences in our DFT code, 4 runs (149 atoms): 1,600 to 5,362 s each on 16 vCPUs (AMD EPYC, Intel Xeon)."]}